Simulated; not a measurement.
{"formula": "MgS", "space_group": "Fm-3m", "property": "spin–orbit splittings at the band edges", "method": {"name": "r²SCAN with spin–orbit coupling", "program": "dft", "known_error": "In our tests on 11 semiconductors with no atom heavier than tellurium, r²SCAN's split-off energies were typically 5% under the measured ones (in Carrier and Wei, arXiv:cond-mat/0403409), while its gaps are usually too narrow, and its spin splittings have had only one test against measurement (Sakano et al., arXiv:1205.3005)."}, "notes": ["The bands, and so the gap, were made self-consistent with spin–orbit coupling, with no atom moved.", "The crystal has an inversion, which with time reversal keeps every level twofold, so no band's spins are split.", "The remaining notes are on the crystal's structure and ground state.", "The gap in r²SCAN is typically 20 to 30% too narrow, by our tests."], "caution": "The crystal's structure or ground state is in some doubt; see the notes after the results.", "values": {"r²SCAN_gap_without_the_coupling_eV": 3.46, "r²SCAN_gap_with_the_coupling_eV": 3.43, "valence_top_at": "Γ", "conduction_bottom_at": "X", "valence_split_off_energy_eV": 0.091, "valence_spin_splitting_meV": 0, "valence_spin_splitting_coefficient_α_eV_Å": 0, "conduction_spin_splitting_meV": 0, "conduction_spin_splitting_coefficient_α_eV_Å": 0}, "structure": {"cell": {"a": 5.204}, "sites": [["Mg", "4a", 0, 0, 0], ["S", "4b", 0.5, 0.5, 0.5]], "relaxed_in": "r²SCAN", "starting_structure": "a measured one from the Crystallography Open Database"}, "ground_state": {"method": "r²SCAN", "program": "dft", "energy_above_hull_meV_per_atom": 0, "magnetic_order": "none"}, "notes_on_the_results": {"notes": ["Without the coupling, the valence edge at Γ is a threefold level. With it, the edge there is fourfold, counting spins, and a twofold level lies 91 meV lower, which is the split-off energy.", "Without the coupling, the conduction edge isn't a threefold level that lies clear of the other bands, so it gets no split-off energy.", "The remaining notes are on the crystal's structure and ground state.", "Learned potentials relaxed some other structures of this formula and put them higher, and DFT didn't calculate them, so one may still be lower."]}, "run_times": {"this_property": ["r²SCAN+SOC single point with band energies (2 atoms, 6×6×6 k-mesh, with a search for the band edges): 7 s on 4 vCPUs (Intel Xeon)."]}}